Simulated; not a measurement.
{"formula": "HfZnGaAl", "space_group": "Pmmm", "property": "optical response and colour of a metal", "method": {"name": "r²SCAN", "program": "dft", "known_error": "In our tests on 21 metals, its reflectance near 633 nm missed the measured one by 4 percentage points in the median, but by 19 to 28 in copper, TiN and AuAl₂, and in an earlier test by 38 in VN."}, "notes": ["The spectrum is that of independent particles, without local fields or spin–orbit coupling. The free electrons' damping isn't calculated, but taken as 0.1 eV. The transitions between bands are smeared by 0.1 eV, and their lifetimes, which would smooth peaks and dips, are left out.", "A reflectance is a flat surface's at normal incidence, and the colour is that of its mirror reflection in daylight. They and ε are means over polarisations. The film is free-standing and has that mean ε, and the sunlight is AM1.5G. The sphere is far smaller than the wavelength, and a value for a range is a mean over photon energy.", "The lowest plasmon is taken as the first energy at which ε₁ rises through zero with an ε₂ under 2, or under 5 if that zero is sharp. The strongest peak of energy loss can lie far higher. Over 8 eV ε₁ often grazes zero, so the plasmon can be many eV wide, and another zero could have counted. Its energy hasn't been tested against measurement."], "structure": {"cell": {"a": 3.989, "b": 4.009, "c": 4.05}, "sites": [["Hf", "1a", 0, 0, 0], ["Zn", "1g", 0, 0.5, 0.5], ["Ga", "1f", 0.5, 0.5, 0], ["Al", "1d", 0.5, 0, 0.5]], "relaxed_in": "r²SCAN", "starting_structure": "a calculated one from the Alexandria database"}, "values": {"unscreened_plasma_energy_of_free_electrons_eV": 6.01, "least_unscreened_plasma_energy_over_polarisations_eV": 5.91, "polarisation_of_plasmon_and_onset": "none, as they are those of the mean ε", "lowest_plasmon_eV": 16.07, "interband_onset_eV": null, "reflectance_percent": {"450 nm": 55, "550 nm": 54, "633 nm": 49, "650 nm": 48}, "permittivity_at_633_nm": {"ε1": 12, "ε2": 20}, "interband_ε2": {"0.5 eV": 7.3, "0.75 eV": 12, "1 eV": 13, "1.25 eV": 13, "1.5 eV": 13, "2 eV": 20, "3 eV": 23, "5 eV": 12}, "colour_CIELAB": {"L*": 78, "a*": -3, "b*": -2, "C*": 3}, "sunlight_absorbed_by_an_opaque_piece_percent": 44, "daylight_through_a_10_nm_film_percent": 18, "width_of_hyperbolic_range_eV": 0.0, "absorption_of_a_small_sphere_in_water_um2_per_um3": {"400 to 700 nm": 9.6, "700 to 1350 nm": 7.2}, "mean_interband_ε2_from_800_to_2500_nm": 12}, "ground_state": {"method": "r²SCAN", "program": "dft", "energy_above_hull_meV_per_atom": 2, "magnetic_order": "none"}, "notes_on_the_results": {"notes": ["The free electrons' plasma energy is 6.01 eV (6.2 along a, 5.9 along b and 5.9 along c). The mean ε₁ first rises through zero at 1.29 eV, but with an ε₂ of 14 that is too damped to count as a plasmon. The lowest zero that is sharp, or has little loss, is the plasmon at 16.07 eV.", "Up to 8 eV, the mean ε₂ of the transitions between bands has a local peak of 25 at 2.4 eV. It is already over 1 at 0.3 eV, the lowest energy that is looked at, so no onset is given. A clear window, in which it stays under 1 just above the plasmon, is looked for only where the plasmon lies under 5 eV.", "At 633 nm, depending on the polarisation, it reflects 49% along a, 53% along b and 45% along c, a contrast of 8 points.", "Between 0.5 and 5 eV, a small sphere of it in water absorbs with its most prominent peak at 1.27 eV, where its cross-section for each volume is 9.1 μm² per μm³ and ε is 0.01 + 11i for the polarisation that absorbs most. By 5 eV that cross-section has risen further, to 44. The sphere's plasmon needs ε₁ near −3.5 and a small ε₂.", "From 4.09 eV to 4.43 eV, ε₁ is negative for one polarisation and positive for another, and that is the widest of several such stretches. But to count as hyperbolic it has to be larger in size than ε₂ in both, and no such range is 0.05 eV wide. Within that stretch it comes nearest at 4.24 eV, where ε is 0.55 + 12i along a, −1.0 + 14i along b and −3.1 + 13i along c."]}, "run_times": {"this_property": ["r²SCAN single point with independent-particle optics (4 atoms, 896 k-points, 26 empty bands, k·p interpolation between the k-points): 7.8 min on 4 vCPUs (AMD EPYC)."]}}